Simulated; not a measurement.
{"formula": "Mn2CrSbO6", "space_group": "P2_1/c", "property": "band gap", "method": {"name": "HSE06, without phonons or spin–orbit coupling, but for the values that name the coupling", "program": "dft", "known_error": "In our tests on 44 magnetic insulators of 3d metals, HSE06 missed the measured gap, mostly an edge of absorption, by 0.7 eV on average, and was usually too wide."}, "notes": ["Whether the gap is direct is judged in the zone of the magnetic cell, which is twice as large as the crystal's primitive cell and folds its bands.", "Excitations within a partly filled d shell can absorb light far below this gap.", "That is with the moments along c, and is only an estimate, since a magnet's band edges may be other states in the two methods.", "The remaining notes are on the crystal's structure and ground state.", "r²SCAN+U can choose the wrong magnetic order, or give one to a crystal that really has none."], "values": {"band_gap_eV": 3.54, "gap_type": "indirect", "least_direct_gap_eV": 3.65, "band_gap_with_spin_orbit_eV": 3.54, "sizes_of_the_largest_moments_within_atomic_spheres_μB": {"Mn": 4.22, "Cr": 2.46}}, "measured": ["Measured: ordered moment 4.8 μB (for Mn, 2 K, neutron powder diffraction).", "Measured: ordered moment 2.7 μB (for Cr, 2 K, neutron powder diffraction)."], "structure": {"cell": {"a": 5.225, "b": 5.375, "c": 9.17, "beta": 124.25}, "sites": [["Mn", "4e", 0.2334, 0.0517, 0.7471], ["Cr", "2a", 0, 0, 0], ["Sb", "2d", 0.5, 0, 0.5], ["O", "4e", 0.1291, 0.1915, 0.4395], ["O", "4e", 0.2472, 0.694, 0.4344], ["O", "4e", 0.3714, 0.0543, 0.2512]], "relaxed_in": "r²SCAN+U (U = 1.7 eV on Mn and 1 eV on Cr)", "starting_structure": "a measured one from the Crystallography Open Database"}, "ground_state": {"method": "r²SCAN+U", "program": "dft", "energy_above_hull_meV_per_atom": 31, "band_gap_eV": 2.4, "band_gap_with_spin_orbit_eV": 2.4, "magnetic_order": "antiferromagnetic"}, "notes_on_the_results": {"notes": ["Spin–orbit coupling doesn't change the gap in r²SCAN+U on this structure, and so is taken not to change HSE06's."]}, "run_times": {"this_property": ["HSE06 single point with band energies (40 atoms, 16 k-points, bands at 2 k-points, spin-polarised): 78 s on 32 vCPUs (AMD EPYC)."]}}